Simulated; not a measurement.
{"formula": "TmAgTe2", "space_group": "P-3m1", "property": "lattice thermal conductivity", "of": {"temperature_K": 300}, "method": {"name": "the phonons' Boltzmann equation with three-phonon, four-phonon and isotope scattering, and wave-like tunnelling between branches, on forces from r²SCAN+rVV10", "program": "Our DFT code, phono3py 4.13 and FourPhonon 1.3, with our own scripts for the force constants", "known_error": "In our tests near 300 K, some in PBEsol, crystals that were too anharmonic for this method or had imaginary modes came out at 0.3 to 4 times the measured value."}, "notes": ["The crystal is taken as perfectly ordered, and any mixing of its elements on one kind of site, as in a solid solution, would usually lower the conductivity, and greatly if their masses differ widely.", "Wavevectors q are in the reciprocal axes of the conventional cell.", "Our tests of these vibrations against measurement had no crystal with a partly filled 4f shell in the core.", "The values leave out spin–orbit coupling.", "The remaining notes are on the crystal's structure and ground state.", "Tm is calculated as trivalent, with its 4f electrons held in the core, so their moment and levels are left out. Its PAW file is pslibrary's, regenerated with an added f projector that was set by agreement with VASP.", "Tm's empty 4f level may really lie below the conduction band, and narrow the gap.", "r²SCAN+rVV10 puts Cu's and Ag's filled d levels too high, so such a compound's gap is typically 0.6 to 1.1 eV too narrow, and can close.", "With spin–orbit coupling a gap in r²SCAN+rVV10 is usually too narrow, so it needn't be nearer the real one than the gap without.", "The ground state's values with spin–orbit coupling are our DFT code's without it, plus the changes that VASP finds in r²SCAN, since our DFT code can't add it with our PAW files that hold 4f electrons in the core."], "caution": "Some of these results are doubtful; see the notes after them.", "values": {"conductivity_W_per_m_K": null}, "structure": {"cell": {"a": 4.289, "c": 6.942}, "sites": [["Ag", "1a", 0, 0, 0], ["Tm", "1b", 0, 0, 0.5], ["Te", "2d", "1/3", "2/3", 0.2472]], "relaxed_in": "r²SCAN+rVV10", "starting_structure": "a calculated one from the Materials Project"}, "ground_state": {"method": "r²SCAN+rVV10", "program": "our DFT code", "energy_above_hull_meV_per_atom": 5, "magnetic_order_without_4f_moments": "none"}, "notes_on_the_results": {"notes": ["The conductivity isn't settled, since at 300 K the calculated widths of its phonons are on average 8.1% of their frequencies, and we trust this perturbation theory only up to 8%. The fitted force constants give no imaginary phonon.", "The solution itself came to 0.76 W/(m K), as a mean over directions. That and the figures below may be far off, and count as no values. In our tests, crystals that were too anharmonic mostly came out at 0.4 to 0.9 times their measured conductivities, but CuI at 4 times. The force constants were fitted to the forces in 108 randomly displaced supercells, with Born charges found by perturbation theory in our DFT code with r²SCAN.", "By direction, the solution came to 0.81 W/(m K) in the plane of a and b, and 0.66 along c.", "The heat capacity is 1.47 MJ/(m³ K). In displacements as large as classical thermal motion's, the cubic forces are 22% of the harmonic ones. The strongest bonds set that figure, which says little of a loosely held atom. Over all the modes, most of which carry little heat, the phonons' widths are on average 8.1% of their frequencies. Four-phonon collisions make 26% of the scattering of those that carry the heat.", "Half of the heat is carried by phonons below 32 cm⁻¹, and nine tenths below 127, in a spectrum that reaches 166. Half is carried by free paths of over 5.2 nm, in modes that hold 1.3% of the heat capacity. Half is carried by phonons that are faster than 1.5 km/s, and half by those that live longer than 3.0 ps. These medians follow whichever modes still carry the heat, so more scattering can raise them.", "By frequency, in steps of 20 cm⁻¹ from zero, the shares of the heat are 34, 23, 11, 10, 2, 6 and 10%, with 3% above 140. By branch, counted from the lowest at each wavevector, the first 6 carry 15, 24, 25, 5, 6 and 4%, and the other 6 together 20%.", "These are the 8 modes with the largest shares of the heat on this mesh of 3,971 wavevectors, each with its number of equivalent wavevectors, its frequency, speed and lifetime, and their joint share: branch 3 at q = (1/19, 0, 0), ×6, 16 cm⁻¹, 3.3 km/s, 51 ps, 9.0%; branch 2 at q = (1/19, 0, 0), ×6, 8 cm⁻¹, 1.7 km/s, 140 ps, 6.5%; branch 3 at q = (0, 0, 1/11), ×2, 15 cm⁻¹, 3.3 km/s, 68 ps, 4.2%; branch 2 at q = (1/19, 0, 1/11), ×6, 11 cm⁻¹, 1.7 km/s, 94 ps, 3.8%; branch 1 at q = (0, 1/19, 1/11), ×6, 11 cm⁻¹, 1.6 km/s, 92 ps, 3.5%; branch 3 at q = (1/19, 1/19, 0), ×6, 27 cm⁻¹, 3.1 km/s, 12 ps, 1.4%; branch 3 at q = (1/19, 0, 1/11), ×6, 21 cm⁻¹, 3.2 km/s, 7.3 ps, 1.1%; branch 3 at q = (2/19, 0, 0), ×6, 31 cm⁻¹, 3.1 km/s, 8.3 ps, 0.9%. The modes nearest Γ also stand for the longer waves that the mesh misses, so their shares, and those of the lowest frequencies, depend on the mesh. The four-phonon rates are sampled at random, so the lifetime and share of a mode that is scattered mostly that way can be far off.", "It would be 34% higher without four-phonon scattering, the same with one isotope of each element, and 1% higher by relaxation times. Tunnelling between modes gives 18% of it, or 0.14 W/(m K), which is left out of the shares of the heat above. Our own correction for the longest sound waves, which phono3py's mesh samples poorly, gives 10% of the conductivity. In grains of 100 nm, whose walls scatter every phonon, it is 0.61 W/(m K), or 80% as much. That includes 0.14 W/(m K) of tunnelling, which was calculated again with the walls' scattering added to the modes' widths. Of the heat in those grains, tunnelling aside, half is carried below 46 cm⁻¹ and nine tenths below 131, and the lowest three branches carry 54%. With tunnelling, the conductivity within such a grain is 0.65 W/(m K) along a, 0.65 along b and 0.52 along c. Tunnelling isn't calculated again for the mean values without four-phonon scattering and with one isotope of each element, but is held at 0.14 W/(m K).", "By the fitted force constants, the lowest optical mode at Γ is 51 cm⁻¹, moving the atoms mostly perpendicular to c, with 77% of its kinetic energy on Ag and 17% on Tm; and the lowest mode of the waves that double the cell, at A, is 29 cm⁻¹, moving the atoms mostly perpendicular to c, with 52% of its kinetic energy on Te and 48% on Tm. Under 40 cm⁻¹ the fit can be off by tens of cm⁻¹, and can hide a weak instability. A mode can be low because its atoms are heavy, so these shares needn't show which atom is held most loosely.", "At 300 K its phonons are strongly damped. Heat then also shifts their frequencies, which is left out, and can change the value by a third or more. The 4f levels of Tm, which scatter phonons and hold heat in a real crystal, are left out.", "A separate calculation of its harmonic spectrum, by frozen waves, found no imaginary mode at its own wavevectors.", "The remaining notes are on the crystal's structure and ground state.", "The ground state's band edges weren't searched for again with spin–orbit coupling, so its gap with that may be too wide."]}, "run_times": {"this_property": ["Drawing of randomly displaced supercells: 1 s on 4 vCPUs (AMD EPYC).", "Our DFT code, r²SCAN+rVV10 single point, 56 runs: from 10 s (24 atoms, 18 k-points) to 26 s (32 atoms, 3×3×3 k-mesh) on 16 vCPUs, summing to 13 min.", "Our DFT code, r²SCAN+rVV10 single point, 56 runs: from 8 s (16 atoms, 2×2×2 k-mesh) to 30 s (20 atoms, 16 k-points) on 4 vCPUs (AMD EPYC), summing to 20 min.", "Our DFT code, r²SCAN DFPT permittivity and Born charges with their ground state (4 atoms, 243 k-points, 864-point k-mesh for the field's response in a reduced basis, 2,048-point k-mesh for the sum of the electric susceptibility): 3.8 min on 4 vCPUs (AMD EPYC).", "phono3py and FourPhonon, phonon Boltzmann transport with three-phonon scattering and randomly sampled four-phonon processes, after a fit of force constants to given forces (4 atoms, 3,971 three-phonon q-points): 10 min on 16 vCPUs (AMD EPYC).", "Together these used 7.8 vCPU-hours."]}}